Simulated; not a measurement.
{"formula": "CaZrSi2O7", "space_group": "C2", "property": "band gap", "method": {"name": "HSE06, without phonons or spin–orbit coupling, but for the values that name the coupling", "program": "dft"}, "notes": ["Coordinates of k are in the reciprocal axes of the conventional cell."], "values": {"band_gap_eV": 6.59, "gap_type": "indirect, but nearly direct", "valence_top_at": "Γ", "conduction_bottom_at": "zone-boundary point k = (0, 1, 0)", "least_direct_gap_eV": 6.61, "least_direct_gap_at": "Γ", "band_gap_with_spin_orbit_eV": 6.59}, "structure": {"cell": {"a": 6.855, "b": 8.678, "c": 4.69, "beta": 101.54}, "sites": [["Ca", "2a", 0, 0, 0], ["Zr", "2a", 0, 0.6087, 0], ["Si", "4c", 0.213, 0.2859, 0.4184], ["O", "2b", 0, 0.2338, 0.5], ["O", "4c", 0.1246, 0.7929, 0.2805], ["O", "4c", 0.1907, 0.447, 0.2367], ["O", "4c", 0.2353, 0.6467, 0.7878]], "relaxed_in": "r²SCAN", "starting_structure": "a measured one from the Crystallography Open Database"}, "ground_state": {"method": "r²SCAN", "program": "dft", "energy_above_hull_meV_per_atom": 9, "band_gap_eV": 5.36, "magnetic_order": "none"}, "notes_on_the_results": {"notes": ["Spin–orbit coupling doesn't change the gap in r²SCAN on this structure, and so is taken not to change HSE06's."], "on_the_method": {"known_error": "In our tests on 19 crystals other than halides to which it gave over 6 eV, HSE06 missed the measured gap, mostly an edge of absorption, by 0.65 eV on average, and was usually too narrow."}}, "run_times": {"this_property": ["HSE06 single point with band energies (11 atoms, 36 k-points, bands at 3 k-points): 27 s on 16 vCPUs (AMD EPYC).", "r²SCAN+SOC single point with band energies (11 atoms, 75 k-points, with a search for the band edges): 63 s on 16 vCPUs (Intel Xeon).", "Together these used 24 vCPU-minutes.", "Of these, the runs added for a study of the band edges with spin–orbit coupling used 17 vCPU-minutes."]}}